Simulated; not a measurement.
{"formula": "NaNdSe2", "space_group": "R-3m", "property": "lattice thermal conductivity", "of": {"temperature_K": 600}, "method": {"name": "the phonons' Boltzmann equation with three-phonon, four-phonon and isotope scattering, and wave-like tunnelling between branches, on forces from r²SCAN+rVV10", "program": "Our DFT code, phono3py 4.13 and FourPhonon 1.3, with our own scripts for the force constants", "known_error": "In our tests near 300 K, some in PBEsol, crystals that were too anharmonic for this method or had imaginary modes came out at 0.3 to 4 times the measured value."}, "notes": ["The crystal is taken as perfectly ordered, and any mixing of its elements on one kind of site, as in a solid solution, would usually lower the conductivity, and greatly if their masses differ widely.", "Wavevectors q are in the reciprocal axes of the conventional cell.", "Our tests of these vibrations against measurement had no crystal with a partly filled 4f shell in the core.", "The remaining notes are on the crystal's structure and ground state.", "Nd is calculated as trivalent, with its 4f electrons held in the core, so their moment and levels are left out. Its PAW file is pslibrary's, regenerated with an added f projector that was set by agreement with VASP.", "The gap in r²SCAN+rVV10 is usually too narrow, but the 4f levels that are left out, above all Pr's and Tb's, can really lie inside a wide gap, and make the real one narrower still."], "caution": "Some of these results are doubtful; see the notes after them.", "structure": {"cell": {"a": 4.248, "c": 20.638}, "sites": [["Na", "3a", 0, 0, 0], ["Nd", "3b", 0, 0, 0.5], ["Se", "6c", 0, 0, 0.2468]], "relaxed_in": "r²SCAN+rVV10", "starting_structure": "a calculated one from the Materials Project"}, "values": {"conductivity_W_per_m_K": null}, "ground_state": {"method": "r²SCAN+rVV10", "program": "our DFT code", "energy_above_hull_meV_per_atom": 0, "magnetic_order_without_4f_moments": "none"}, "notes_on_the_results": {"notes": ["The conductivity isn't settled, since in displacements as large as thermal motion's at 600 K the cubic forces are 30.6% of the harmonic ones, and we trust force constants of the lattice at rest only up to 30%. Its phonons' widths are on average 5.5% of their frequencies. The fitted force constants give no imaginary phonon.", "The solution itself came to 1.65 W/(m K), as a mean over directions. That and the figures below may be far off, and count as no values. In our tests, crystals that were too anharmonic mostly came out at 0.4 to 0.9 times their measured conductivities, but CuI at 4 times. The force constants were fitted to the forces in 108 randomly displaced supercells, with Born charges found by perturbation theory in our DFT code with r²SCAN.", "By direction, the solution came to 2.10 W/(m K) in the plane of a and b, and 0.76 along c.", "The heat capacity is 1.53 MJ/(m³ K). In displacements as large as classical thermal motion's, the cubic forces are 31% of the harmonic ones. The strongest bonds set that figure, which says little of a loosely held atom. Over all the modes, most of which carry little heat, the phonons' widths are on average 5.5% of their frequencies, and would be 2.1% without four-phonon scattering. Four-phonon collisions make 20% of the scattering of those that carry the heat.", "Half of the heat is carried by phonons below 64 cm⁻¹, and nine tenths below 124, in a spectrum that reaches 217. Half is carried by free paths of over 9.2 nm, in modes that hold 4.0% of the heat capacity. Half is carried by phonons that are faster than 1.8 km/s, and half by those that live longer than 4.8 ps. These medians follow whichever modes still carry the heat, so more scattering can raise them. Those figures are of the mean over directions. In the worst one, half of the heat is carried by modes that hold 0.78% of the heat capacity, and the carriers' velocities have a median component that way of 1.2 km/s, and their lifetimes a median of 5.8 ps. In the best, those are 2.6%, 1.5 km/s and 4.7 ps.", "By frequency, in steps of 20 cm⁻¹ from zero, the shares of the heat are 7, 17, 22, 25, 17, 2, 4 and 2%, with 4% above 160. By branch, counted from the lowest at each wavevector, the first 6 carry 18, 34, 37, 1, 1 and 1%, and the other 6 together 8%.", "These are the 8 modes with the largest shares of the heat on this mesh of 3,249 wavevectors, each with its number of equivalent wavevectors, its frequency, speed and lifetime, and their joint share: branch 3 at q = (1/19, 0, 0), ×6, 20 cm⁻¹, 4.3 km/s, 18 ps, 2.5%; branch 1 at q = (1/19, 0, 1/3), ×6, 15 cm⁻¹, 2.1 km/s, 52 ps, 1.7%; branch 2 at q = (2/19, 0, 1/3), ×6, 25 cm⁻¹, 2.1 km/s, 46 ps, 1.2%; branch 2 at q = (1/19, 0, 0), ×6, 12 cm⁻¹, 2.5 km/s, 21 ps, 1.1%; branch 1 at q = (0, 1/19, 1/3), ×6, 16 cm⁻¹, 2.1 km/s, 29 ps, 1.0%; branch 2 at q = (1/19, 0, 1/3), ×6, 15 cm⁻¹, 2.1 km/s, 30 ps, 1.0%; branch 3 at q = (0, 0, 1/3), ×2, 18 cm⁻¹, 3.2 km/s, 28 ps, 1.0%; branch 3 at q = (0, 1/19, 1/3), ×6, 26 cm⁻¹, 3.5 km/s, 8.8 ps, 0.8%. The modes nearest Γ also stand for the longer waves that the mesh misses, so their shares, and those of the lowest frequencies, depend on the mesh. The four-phonon rates are sampled at random, so the lifetime and share of a mode that is scattered mostly that way can be far off.", "It would be 38% higher without four-phonon scattering, 1% higher with one isotope of each element, and the same by relaxation times. Tunnelling between modes gives 9% of it, or 0.14 W/(m K), which is left out of the shares of the heat above. Our own correction for the longest sound waves, which phono3py's mesh samples poorly, gives 4% of the conductivity. In grains of 100 nm, whose walls scatter every phonon, it is 1.46 W/(m K), or 88% as much. That includes 0.14 W/(m K) of tunnelling, which was calculated again with the walls' scattering added to the modes' widths. Of the heat in those grains, tunnelling aside, half is carried below 67 cm⁻¹ and nine tenths below 131, and the lowest three branches carry 87%. With tunnelling, the conductivity within such a grain is 1.87 W/(m K) along a, 1.87 along b and 0.64 along c. Tunnelling isn't calculated again for the mean values without four-phonon scattering and with one isotope of each element, but is held at 0.14 W/(m K).", "By the fitted force constants, the lowest optical mode at Γ is 110 cm⁻¹, moving the atoms mostly perpendicular to c, with 47% of its kinetic energy on Nd, 35% on Na and 18% on Se; and the lowest mode of the waves that double the cell, at q = (0, 0, 3/2), is 37 cm⁻¹, moving the atoms mostly perpendicular to c, with 57% of its kinetic energy on Nd and 43% on Se. Under 40 cm⁻¹ the fit can be off by tens of cm⁻¹, and can hide a weak instability. A mode can be low because its atoms are heavy, so these shares needn't show which atom is held most loosely.", "At 600 K its phonons are strongly damped. Heat then also shifts their frequencies, which is left out, and can change the value by a third or more. The 4f levels of Nd, which scatter phonons and hold heat in a real crystal, are left out.", "A separate calculation of its harmonic spectrum, by frozen waves, found no imaginary mode at its own wavevectors."]}, "run_times": {"this_property": ["Drawing of randomly displaced supercells: 1 s on 4 vCPUs (AMD EPYC).", "Our DFT code, r²SCAN+rVV10 single point, 54 runs: from 10 s (32 atoms, 2×2×2 k-mesh) to 25 s (32 atoms, 24 k-points) on 16 vCPUs (AMD EPYC), summing to 11 min.", "Our DFT code, r²SCAN+rVV10 single point, 58 runs: from 10 s (16 atoms, 2×2×2 k-mesh) to 28 s (28 atoms, 2×2×2 k-mesh) on 4 vCPUs (AMD EPYC), summing to 19 min.", "Our DFT code, r²SCAN DFPT permittivity and Born charges with their ground state (4 atoms, 196 k-points, 256-point k-mesh for the field's response in a reduced basis, 1,944-point k-mesh for the sum of the electric susceptibility): 3.2 min on 4 vCPUs (AMD EPYC).", "phono3py and FourPhonon, phonon Boltzmann transport with three-phonon scattering and randomly sampled four-phonon processes, after a fit of force constants to given forces (4 atoms, 3,249 three-phonon q-points): 2.0 min on 16 vCPUs (AMD EPYC).", "Together these used 5.1 vCPU-hours."]}}